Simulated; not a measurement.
{"formula": "SrCa2Al6", "space_group": "P6/mmm", "property": "optical response and colour of a metal", "method": {"name": "r²SCAN", "program": "dft", "known_error": "In our tests on 21 metals, its reflectance near 633 nm missed the measured one by 4 percentage points in the median, but by 19 to 28 in copper, TiN and AuAl₂, and in an earlier test by 38 in VN."}, "notes": ["The spectrum is that of independent particles, without local fields or spin–orbit coupling. The free electrons' damping isn't calculated, but taken as 0.1 eV. The transitions between bands are smeared by 0.1 eV, and their lifetimes, which would smooth peaks and dips, are left out.", "A reflectance is a flat surface's at normal incidence, and the colour is that of its mirror reflection in daylight. They and ε are means over polarisations. The film is free-standing and has that mean ε, and the sunlight is AM1.5G. The sphere is far smaller than the wavelength, and a value for a range is a mean over photon energy. The dip is the lowest clear local minimum from 390 to 750 nm, and its place is only rough.", "The lowest plasmon is taken as the first energy at which ε₁ rises through zero with an ε₂ under 2, or under 5 if that zero is sharp. The strongest peak of energy loss can lie far higher. Over 8 eV ε₁ often grazes zero, so the plasmon can be many eV wide, and another zero could have counted. Its energy hasn't been tested against measurement."], "structure": {"cell": {"a": 7.988, "c": 3.942}, "sites": [["Sr", "1a", 0, 0, 0], ["Ca", "2c", "1/3", "2/3", 0], ["Al", "6k", 0.3361, 0, 0.5]], "relaxed_in": "r²SCAN", "starting_structure": "a calculated one from the Alexandria database"}, "values": {"unscreened_plasma_energy_of_free_electrons_eV": 5.24, "least_unscreened_plasma_energy_over_polarisations_eV": 4.25, "polarisation_of_plasmon_and_onset": "along c", "lowest_plasmon_eV": 12.69, "interband_onset_eV": null, "reflectance_percent": {"450 nm": 48, "550 nm": 57, "633 nm": 63, "650 nm": 64}, "permittivity_at_633_nm": {"ε1": -4.5, "ε2": 20}, "dip_in_reflectance": {"wavelength_nm": 460, "reflectance_percent": 47}, "interband_ε2": {"0.5 eV": 21, "0.75 eV": 5.8, "1 eV": 3.7, "1.25 eV": 5.8, "1.5 eV": 20, "2 eV": 19, "3 eV": 14, "5 eV": 4.1}, "plasmonic_quality_−ε1/ε2_at_633_nm": 0.23, "colour_CIELAB": {"L*": 80, "a*": 1, "b*": 8, "C*": 8}, "sunlight_absorbed_by_an_opaque_piece_percent": 40, "daylight_through_a_10_nm_film_percent": 26, "width_of_hyperbolic_range_eV": 0.35, "absorption_of_a_small_sphere_in_water_um2_per_um3": {"400 to 700 nm": 19, "700 to 1350 nm": 5.1}, "mean_interband_ε2_from_800_to_2500_nm": 8.8}, "ground_state": {"method": "r²SCAN", "program": "dft", "energy_above_hull_meV_per_atom": 85, "magnetic_order": "none"}, "notes_on_the_results": {"notes": ["The free electrons' plasma energy is 5.24 eV (4.3 across c and 6.8 along c). The plasmon is given for light polarised along c, where the crystal conducts best. That polarisation's ε₁ first rises through zero at 4.41 eV, but with an ε₂ of 4.0 that is too damped to count as a plasmon. With such a loss a zero counts only if its width is under a fifth of its energy, and this one's width is 1.61 eV. The lowest zero that is sharp, or has little loss, is the plasmon at 12.69 eV.", "Up to 8 eV, the mean ε₂ of the transitions between bands has local peaks of 27 at 1.7 eV and 14 at 3.0 eV. For light polarised along c, the ε₂ of the transitions between bands is already over 1 at 0.3 eV, the lowest energy that is looked at, so no onset is given. A clear window, in which it stays under 1 just above the plasmon, is looked for only where the plasmon lies under 5 eV.", "At 633 nm, depending on the polarisation, it reflects 60% across c and 70% along c, a contrast of 10 points.", "Between 0.5 and 5 eV, a small sphere of it in water absorbs with its most prominent peak at 0.94 eV, where its cross-section for each volume is 13 μm² per μm³ and ε is −2.9 + 5.3i for the polarisation that absorbs most. By 5 eV that cross-section has risen further, to 117. The sphere's plasmon needs ε₁ near −3.5 and a small ε₂.", "From 1.08 eV to 1.43 eV the crystal is hyperbolic: ε₁ is negative for one polarisation and positive for another, and in both larger in size than ε₂. The loss matters least at 1.28 eV, where ε is 17 + 9.2i across c and −20 + 4.8i along c. Its lower end is set by the positive ε₁, and just beyond it ε is 5.5 + 5.8i across c. Its upper end is set by the negative ε₁, and just beyond it ε is −8.3 + 9.3i along c."]}, "run_times": {"this_property": ["r²SCAN single point with independent-particle optics (9 atoms, 396 k-points, 103 bands, k·p interpolation between the k-points): 54 s on 4 vCPUs (Intel Xeon)."]}}